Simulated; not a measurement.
{"formula": "Ca2Pd3Al5", "space_group": "Ibam", "property": "relaxed structure and formation energy", "method": {"name": "r²SCAN", "program": "dft", "known_error": "On alloys and other crystals with few anions or none in our tests, it missed measured formation enthalpies by 0.05 eV per atom and volumes by 1.5% on average. Its competing phases and elements may have used any of our builds. Put on one zero, their energies agreed within 0.13 meV per atom in nine of ten, but about one magnetic run in fifty ended in another state."}, "notes": ["A learned potential took the relaxation's first steps, and DFT finished it. No distortion of lower symmetry was looked for, except any that an order of spins or orbitals brings, so the crystal may be unstable against one.", "The hull is built from a list of measured and predicted phases of these elements, in the same method. Most of those were relaxed by a learned potential and then loosely by DFT, which in a few left the potential's cell as it was.", "In our tests the cohesive energies of 22 transition metals missed by 0.4 eV per atom on average, and a compound carries its elements' errors in proportion.", "The states at the Fermi level are averaged over about 0.1 eV.", "A label such as Pd1 counts that element's sites, in the structure's order.", "The formation energy is relative to fcc Ca, fcc Pd (ferromagnetic in r²SCAN, unlike the real metal; the moments lower that metal by about 10 meV per Pd atom) and fcc Al.", "Our list of phases has no other structure of this formula, so none was compared."], "structure": {"cell": {"a": 10.187, "b": 12.871, "c": 5.751}, "sites": [["Ca", "8j", 0.2234, 0.3524, 0], ["Pd", "4a", 0, 0, 0.25], ["Pd", "8j", 0.0914, 0.6443, 0], ["Al", "4b", 0.5, 0, 0.25], ["Al", "8g", 0, 0.2076, 0.25], ["Al", "8j", 0.1721, 0.089, 0]], "relaxed_in": "r²SCAN", "before_relaxation": {"source": "a calculated one from the Alexandria database", "space_group": "Ibam", "cell": {"a": 10.242, "b": 12.909, "c": 5.794}, "sites": [["Ca", "8j", 0.2235, 0.3521, 0], ["Pd", "4a", 0, 0, 0.25], ["Pd", "8j", 0.0915, 0.6449, 0], ["Al", "4b", 0.5, 0, 0.25], ["Al", "8g", 0, 0.2068, 0.25], ["Al", "8j", 0.1731, 0.088, 0]]}}, "values": {"formation_energy_eV_per_atom": -0.702, "energy_above_hull_meV_per_atom": 63, "cohesive_energy_eV_per_atom": 4.15, "band_gap_eV": 0.0, "states_at_fermi_level_per_eV_per_atom": 0.41, "unenhanced_sommerfeld_coefficient_mJ_per_K2_per_mol_of_atoms": 0.97, "density_g_per_cm3": 4.71, "volume_Å3_per_atom": 18.85, "magnetic_order": "none", "dimensions_of_bonding": 3, "is_polar": false, "nearest_neighbours_Å": {"Pd–Al": 2.51, "Ca–Al": 3.16}, "neighbours": {"Ca": "10 Al at 3.16 to 3.43 Å and 4 Pd (2 at 3.17, 1 at 3.21 and 1 at 3.28 Å)", "Pd1": "6 Al (4 at 2.54 and 2 at 2.67 Å) and 2 Pd at 2.88 Å", "Pd2": "5 Al (1 at 2.51, 2 at 2.53 and 2 at 2.56 Å) and 4 Ca (2 at 3.17, 1 at 3.21 and 1 at 3.28 Å)", "Al1": "4 Pd at 2.53 Å, 2 Al at 2.88 Å and 4 Ca at 3.29 Å", "Al2": "3 Pd (2 at 2.56 and 1 at 2.67 Å), 4 Al (2 at 2.73 and 2 at 2.88 Å) and 4 Ca (2 at 3.26 and 2 at 3.27 Å)", "Al3": "3 Pd (1 at 2.51 and 2 at 2.54 Å), 2 Al at 2.73 Å and 4 Ca (2 at 3.16, 1 at 3.23 and 1 at 3.43 Å)"}, "shortest_distances_of_other_pairs_Å": {"Ca–Ca": 3.94}, "lowest_mixture_of_other_formulas": [{"formula": "CaPd2Al3", "space_group": "P6/mmm", "share_of_atoms": 0.6, "formation_energy_eV_per_atom": -0.808}, {"formula": "CaPdAl2", "space_group": "Cmcm", "share_of_atoms": 0.4, "formation_energy_eV_per_atom": -0.702, "structure_is_by_analogy": true}], "energy_above_that_mixture_meV_per_atom": 63}, "notes_on_the_results": {"notes": ["No lower state came from starting with parallel spins."]}, "run_times": {"relaxation_and_ground_state": ["The learned potential PET-MAD, first guess at the structure, which DFT may not use (20 atoms): 10 s on 4 vCPUs (AMD EPYC).", "r²SCAN single point, 2 runs (20 atoms): 17 s (32 k-points, spin-polarised) and 23 s (96 k-points, light settings) on 4 vCPUs (AMD EPYC).", "r²SCAN single point, 3 runs (20 atoms): from 14 s to 20 s (both of those: 96 k-points, spin-polarised, light settings) on 16 vCPUs (Intel Xeon), summing to 50 s.", "r²SCAN relaxation, 2 runs (20 atoms): 15 s (288 k-points, 4 steps) and 26 s (135 k-points, 5 steps) on 16 vCPUs.", "r²SCAN single point with band energies (20 atoms, 135 k-points, bands at 122 k-points): 36 s on 16 vCPUs (Intel Xeon).", "Together these used 37 vCPU-minutes."]}}